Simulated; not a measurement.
{"formula": "Ba2GeP2", "space_group": "P2_1/c", "property": "surface energy and band edges", "of": {"face": "(1 1 -1)", "termination": "P, with Ba at 0.34 Å beneath it as cut"}, "method": {"name": "r²SCAN+rVV10 on a slab, with HSE06 for the band edges that are marked so", "program": "dft", "known_error": "In our tests on ten faces, ionisation energies were on average 0.4 eV off in HSE06 and 0.8 in r²SCAN, and up to 1.1 and 1.7 too low (MgO), and seven faces' affinities 0.3 and 0.4 eV off on average, and up to 0.9 and 1.2; the surface energy is untested."}, "notes": ["The cut isn't flat, but goes round some atoms.", "The cut breaks 14.4 Ba–P (3.25 to 3.60 Å) bonds per nm², for the two new faces together.", "The slab is bare and stoichiometric. A learned potential (PET-OMat) chose its cut and starting positions, from which r²SCAN+rVV10 relaxed it, with its middle held. A reconstruction may have been missed."], "caution": "The crystal's structure or ground state is in some doubt; see the notes after the results.", "values": {"surface_energy_J_per_m2": 0.64, "ionisation_energy_eV": 2.99, "electron_affinity_eV": 2.32, "ionisation_energy_hse06_eV": 3.11, "electron_affinity_hse06_eV": 2.17, "gap_at_face_eV": 0.66, "tensile_surface_stress_averaged_over_directions_N_per_m": 0.5, "outer_atoms_move_out_from_slab_middle_A": {"P": -0.09}}, "structure": {"cell": {"a": 8.561, "b": 9.536, "c": 7.493, "beta": 105.97}, "sites": [["Ba", "4e", 0.0077, 0.1427, 0.2611], ["Ba", "4e", 0.4805, 0.6628, 0.0993], ["Ge", "4e", 0.357, 0.0296, 0.9737], ["P", "4e", 0.2369, 0.5988, 0.6582], ["P", "4e", 0.2446, 0.096, 0.6726]], "relaxed_in": "r²SCAN+rVV10", "starting_structure": "a calculated one from the Materials Project", "slab": {"atoms": 60, "thickness_A": 15.9, "surface_cell": {"a": 9.7, "b": 12.13, "gamma": 109.1}}}, "ground_state": {"method": "r²SCAN+rVV10", "program": "dft", "energy_above_hull_meV_per_atom": 0, "magnetic_order": "none"}, "notes_on_the_results": {"notes": ["The remaining notes are on the crystal's structure and ground state.", "At its size, the gap in r²SCAN+rVV10 is typically 20 to 40% too narrow, by our tests, and can be under half the real one."]}, "run_times": {"this_property": ["The learned potential PET-OMat, first guess at the structure, which DFT may not use (20 atoms): 13 s on 4 vCPUs (Intel Xeon).", "The learned potential PET-OMat, screening and relaxations of candidate slabs, 3 runs (at most 128 atoms): from 45 s (1 face) to 8.2 min (14 faces) on 16 vCPUs, summing to 11 min.", "r²SCAN+rVV10 relaxation in a fixed cell, 8 runs (cell with vacuum): from 44 s (40 atoms, 6 k-points, 6 steps) to 84 s (60 atoms, 9 k-points, 5 steps) on 16 vCPUs (AMD EPYC), summing to 7.9 min.", "r²SCAN+rVV10 single point, 15 runs: from 10 s (20 atoms, 60 k-points) to 74 s (60 atoms, 16 k-points, cell with vacuum) on 16 vCPUs (AMD EPYC), summing to 7.9 min.", "r²SCAN+rVV10 single point with band energies, 5 runs: from 11 s (20 atoms, 36 k-points, bands at 1 k-point) to 3.1 min (60 atoms, 16 k-points, bands at 20 k-points, cell with vacuum) on 16 vCPUs (AMD EPYC), summing to 8.2 min.", "HSE06 single point with band energies (20 atoms, 36 k-points, bands at 2 k-points): 39 s on 32 vCPUs (AMD EPYC).", "HSE06 single point, 4 runs (40 atoms, cell with vacuum): from 24 min (6 k-points) to 89 min (4 k-points) on 16 vCPUs (AMD EPYC), summing to 3.3 h.", "Together these used 63 vCPU-hours.", "These runs were for 4 cuts of its faces together."]}}